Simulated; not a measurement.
{"formula": "Rb2FeF5", "space_group": "P4/mmm", "property": "band gap", "method": {"name": "HSE06, without phonons or spin–orbit coupling", "program": "dft", "known_error": "In our tests on 44 magnetic insulators of 3d metals, HSE06 missed the measured gap, mostly an edge of absorption, by 0.7 eV on average, and was usually too wide."}, "notes": ["Whether the gap is direct is judged in the zone of the magnetic cell, which is twice as large as the crystal's primitive cell and folds its bands.", "Excitations within a partly filled d shell can absorb light far below this gap.", "The remaining notes are on the crystal's structure and ground state.", "r²SCAN+U can choose the wrong magnetic order, or give one to a crystal that really has none."], "values": {"band_gap_eV": 4.88, "gap_type": "direct", "least_direct_gap_eV": 4.88, "sizes_of_the_largest_moments_within_atomic_spheres_μB": {"Fe": 4.08, "F": 0.1}}, "measured": ["Measured on Rb2FeF5 (Pnma): ordered moment 3.5 μB (for Fe, 0 K, neutron diffraction).", "Measured on Rb2FeF5 (Pnma): ordered moment 3.4 μB (for Fe, extrapolated to low temperature, non-collinear, neutron diffraction).", "Measured on Rb2FeF5 (Pnma): ordered moment 3.5 μB (for Fe, extrapolated to 0 K)."], "structure": {"cell": {"a": 6.218, "c": 3.957}, "sites": [["Rb", "2e", 0, 0.5, 0.5], ["Fe", "1a", 0, 0, 0], ["F", "1b", 0, 0, 0.5], ["F", "4j", 0.2179, 0.2179, 0]], "relaxed_in": "r²SCAN+U (U = 2.5 eV on Fe)", "starting_structure": "a calculated one from the Alexandria database"}, "ground_state": {"method": "r²SCAN+U", "program": "dft", "energy_above_hull_meV_per_atom": 18, "band_gap_eV": 3.54, "magnetic_order": "antiferromagnetic"}, "notes_on_the_results": {"notes": ["The remaining notes are on the crystal's structure and ground state.", "The crystal lies 18 meV per atom above another structure of this formula, a measured one (COD 7222978) in space group Pnma."]}, "run_times": {"this_property": ["HSE06 single point with band energies (16 atoms, 3×3×3 k-mesh, bands at 5 k-points, spin-polarised): 35 s on 16 vCPUs (Intel Xeon)."]}}